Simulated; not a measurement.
{"formula": "Sr8ZnSn2", "space_group": "C2/m", "property": "Bader charges", "method": {"name": "r²SCAN, with Bader's analysis of the density", "program": "our DFT code", "known_error": "In our tests on over 100 crystals, our DFT code's and VASP's mean charges of an element differed by 0.01 e in the median, and by about 0.3 e at most, in perchlorates, where our DFT code's match a calculation with all the electrons."}, "notes": ["Sites are numbered by element in the order of the structure's list, and are given only where an element's atoms differ by 0.05 e or more.", "A Bader charge is not an oxidation state: in a salt it's usually smaller, and in an alloy it also counts how the atoms share the space.", "Our own script averages the atoms' charges, and gives any maximum of the density on a bond between two like atoms of a non-metal or metalloid to those atoms.", "The values leave out spin–orbit coupling.", "The remaining notes are on the crystal's structure and ground state.", "r²SCAN can give a metal moments that are too large, or that the real one lacks, and can choose the wrong order."], "caution": "Some of these results are doubtful; see the notes after them.", "values": {"mean_charges_e": null}, "structure": {"cell": {"a": 20.976, "b": 5.595, "c": 7.801, "beta": 104.55}, "sites": [["Sr", "4i", 0.0926, 0, 0.4414], ["Sr", "4i", 0.1593, 0, 0.9617], ["Sr", "4i", 0.289, 0, 0.6904], ["Sr", "4i", 0.4679, 0, 0.2049], ["Zn", "2a", 0, 0, 0], ["Sn", "4i", 0.3098, 0, 0.2776]], "relaxed_in": "r²SCAN", "starting_structure": "a calculated one from the Alexandria database"}, "ground_state": {"method": "r²SCAN", "program": "our DFT code", "energy_above_hull_meV_per_atom": 58, "magnetic_order": "ferromagnetic"}, "notes_on_the_results": {"notes": ["A run for this analysis departs from the ground state's: a moment differs by 0.49 μB. So one of the two isn't converged, or they are in different states. For that reason its figures, which follow, don't count as the crystal's values.", "Bader charges, in e, as each element's mean: Sr +1.03, Zn −2.97 and Sn −2.64.", "Where an element's atoms differ, their charges by site are: Sr1 +0.87, Sr2 +1.18, Sr3 +1.11 and Sr4 +0.97.", "The atoms' regions have mean volumes, in Å³, of: Sr 29.4, Zn 73.4 and Sn 67.3."]}, "run_times": {"this_property": ["Our DFT code, r²SCAN single point with Bader charges, 2 runs (11 atoms, 240 k-points, spin-polarised): 2.2 to 4.2 min each on 16 vCPUs (AMD EPYC)."]}}